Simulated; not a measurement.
{"formula": "CsNpI6", "space_group": "R-3m", "property": "band gap", "method": {"name": "HSE06, without phonons or spin–orbit coupling", "program": "dft", "known_error": "In our tests HSE06 left no gap in two magnets that are measured to have one of about 1 eV or more."}, "notes": ["The calculation keeps the crystal's symmetry, so it could miss a gap that needs orbitals or charges to order, or atoms to pair.", "The remaining notes are on the crystal's structure and ground state.", "A partly filled 5f shell has several states in r²SCAN, and a calculation can end in one that is up to 0.1 eV per atom above the lowest, with another gap and another ranking of the magnetic orders.", "The ground state's moments on neptunium are the spins alone, without the orbital moments that spin–orbit coupling brings. The real moments on neptunium, and their order, may be quite different, or they may vanish.", "r²SCAN+rVV10 can give a metal moments that are too large, or that the real one lacks, and can choose the wrong order."], "caution": "Some of these results are doubtful; see the notes after them.", "values": {"band_gap_eV": 0.0}, "structure": {"cell": {"a": 11.009, "c": 10.515}, "sites": [["Cs", "3a", 0, 0, 0], ["Np", "3b", 0, 0, 0.5], ["I", "18h", 0.1255, 0.8745, 0.6646]], "relaxed_in": "r²SCAN+rVV10", "starting_structure": "a calculated one from the Alexandria database"}, "ground_state": {"method": "r²SCAN+rVV10", "program": "dft", "energy_above_hull_meV_per_atom": 91, "band_gap_eV": 0.0, "band_gap_with_spin_orbit_eV": 0.0, "magnetic_order": "ferromagnetic", "kind_of_order_is_decided_in_this_method": false}, "notes_on_the_results": {"notes": ["It isn't counted as a half-metal in HSE06: the minority spin has a gap of 3.20 eV, but the Fermi level lies at or beyond its lower edge.", "HSE06's state is the lower of two that were found with the d or f orbitals filled differently, by 9 meV per atom.", "The remaining notes are on the crystal's structure and ground state.", "The magnetic order is undecided, since the lowest states are too close to rank with confidence.", "r²SCAN puts the filled 5f levels of neptunium too high and the empty ones too low, which can close a gap, and then makes its magnetic order unreliable. Such salts are usually insulators, so the real crystal may well have a gap.", "Spin–orbit coupling takes the ground state's density of states at the Fermi level from 0.36 to 0.47 per eV per atom."]}, "run_times": {"this_property": ["HSE06 single point with band energies (8 atoms, 45 k-points, bands at 12 k-points, spin-polarised): 25 min on 16 vCPUs (Intel Xeon).", "HSE06 single point with band energies (8 atoms, 45 k-points, bands at 12 k-points, spin-polarised): 22 min on 32 vCPUs (Intel Xeon).", "PBEsol+U single point, 3 runs (8 atoms, 8 k-points, spin-polarised): 18 s to 3.1 min each on 4 vCPUs (Intel Xeon), summing to 4.1 min.", "PBEsol+U search for the lowest filling of the orbitals (8 atoms, 8 k-points, spin-polarised, light settings): 2.2 min on 4 vCPUs (Intel Xeon).", "Together these used 19 vCPU-hours."]}}